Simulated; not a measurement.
{"formula": "Cr2VS4", "space_group": "C2/m", "property": "effective masses", "method": {"name": "r²SCAN without spin–orbit coupling or phonons, as the bare bands' conductivity masses, averaged over each edge's carriers at 300 K", "program": "The DFT code and BoltzTraP2 26.3.1", "known_error": "We have no test on magnets, whose masses depend strongly on the functional."}, "notes": ["A carrier's mass is the harmonic mean over directions.", "The distance to the next band is the least at one k-point, among the states within 0.1 eV of the edge.", "The masses are averaged over magnetic domains.", "The moments are held in their order, which a real crystal may have lost at 300 K. Another order, even of nearly the same energy, can halve or double a heavy mass.", "The remaining notes are on the crystal's structure and ground state.", "r²SCAN can choose the wrong magnetic order, or give one to a crystal that really has none."], "caution": "Some of these results are doubtful; see the notes after them.", "structure": {"cell": {"a": 12.825, "b": 3.415, "c": 6.045, "beta": 117.54}, "sites": [["Cr", "4i", 0.2569, 0, 0.2724], ["V", "2a", 0, 0, 0], ["S", "4i", 0.128, 0, 0.4556], ["S", "4i", 0.3661, 0, 0.0309]], "relaxed_in": "r²SCAN", "starting_structure": "a calculated one from the Alexandria database"}, "values": {"electron_mass_mₑ": 1.8, "electron_masses_by_direction_mₑ": {"along b": 1.2, "at 28° from [101]": 1.5, "at 15° from [10−1]": 4.2}, "electron_density_of_states_mass_mₑ": 4.0, "effective_density_of_conduction_states_at_300_K_per_cm3": 2e+20, "distance_to_the_next_conduction_band_of_its_spin_eV": 0.11, "hole_mass_mₑ": 1.2, "hole_masses_by_direction_mₑ": {"at 7° from the normal to the bc plane": 1.1, "along b": 1.1, "at 7° from c": 1.6}, "hole_density_of_states_mass_mₑ": 1.1, "effective_density_of_valence_states_at_300_K_per_cm3": 3e+19, "distance_to_the_next_valence_band_of_its_spin_eV": 0.32}, "ground_state": {"method": "r²SCAN", "program": "dft", "energy_above_hull_meV_per_atom": 0, "magnetic_order": "antiferromagnetic"}, "notes_on_the_results": {"notes": ["The gap of these bands, 0.69 eV, is well under HSE06's, 1.66, but HSE06 can overstate the gaps of such compounds, so either may be the nearer.", "The magnetic cell is twice as large as the crystal's primitive cell. That folds the bands, so the next band can be the same one, brought from another wavevector.", "The remaining notes are on the crystal's structure and ground state.", "Learned potentials relaxed some other structures of this formula and put them higher, and DFT didn't calculate them, so one may still be lower.", "In its magnetic order, a distortion strains the crystal by up to 0.3% and shifts atoms by up to 0.04 Å, which is averaged out in the structure that is given.", "Without a U, the gap in r²SCAN of a compound with moments on an open d shell can be several times too narrow."]}, "run_times": {"this_property": ["r²SCAN single point with band energies, 6 runs (14 atoms, 180 k-points, spin-polarised): from 15 s (bands at 1 k-point) to 42 s (bands at 320 k-points) on 16 vCPUs (AMD EPYC), summing to 2.8 min.", "BoltzTraP2, band interpolation and Boltzmann transport (14 atoms, 12 bands, 627 irreducible k-points): 14 s on 4 vCPUs (AMD EPYC).", "Together these used 45 vCPU-minutes."]}}